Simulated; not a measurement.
{"formula": "Sc3RuAl3Sn2", "space_group": "P-62m", "property": "Mössbauer parameters", "of": {"nucleus": "99Ru"}, "method": {"name": "r²SCAN", "program": "dft", "known_error": "In our tests its isomer shifts missed 11 measured ones by 0.06 mm/s on average, of a range of 1.9."}, "notes": ["The parameters are for atoms at rest. Velocities are for the γ ray of 89.4 keV. The coupling is eQVzz, for the excited level's tabulated quadrupole moment Q of +231 mb (Stone, IAEA, INDC(NDS)-0833, 2021).", "The isomer shift is against Ru metal, from the density at the nucleus by a straight line that is fitted to the measured shifts of 11 sites. Four of those are complex ions, which we calculated in salts of our own choice. We haven't compared this nucleus's calculated couplings with measured ones.", "Spin–orbit coupling is left out, which can move the gradients at and beside Sn. In our tests it moved some heavy elements' by next to nothing, and Bi's in Bi₂Se₃ by over half."], "values": {"sites": {"Ru": {"isomer_shift_mm_per_s": -0.14, "quadrupole_coupling_mm_per_s": -0.04, "Vzz_1e21_V_per_m2": -0.52, "asymmetry": 0, "Vzz_axis": "along c"}}}, "structure": {"cell": {"a": 6.974, "c": 4.185}, "sites": [["Sc", "3f", 0.3942, 0, 0], ["Ru", "1a", 0, 0, 0], ["Al", "3g", 0.7773, 0, 0.5], ["Sn", "2d", "1/3", "2/3", 0.5]], "relaxed_in": "r²SCAN", "starting_structure": "a calculated one from the Alexandria database"}, "ground_state": {"method": "r²SCAN", "program": "dft", "energy_above_hull_meV_per_atom": 33, "magnetic_order": "none"}, "notes_on_the_results": {"notes": ["By Löwdin's projections, Ru's d orbitals hold 7.62 electrons, and dxy + dx²−y² − (dxz + dyz)/2 − dz² is +0.09, with z along the axis of Vzz. These counts move charge from anions to cations, so they compare only between sites with like neighbours, and to about 0.03 electron. A positive imbalance makes Vzz more positive, but uneven p orbitals, which aren't counted, often outweigh it."]}, "run_times": {"this_property": ["r²SCAN single point with electric field gradients (9 atoms, 2,880 k-points): 19 s on 16 vCPUs (AMD EPYC).", "r²SCAN single point with electric field gradients (9 atoms, 1,215 k-points): 26 s on 4 vCPUs (AMD EPYC).", "r²SCAN single point (9 atoms, 588 k-points): 23 s on 4 vCPUs (AMD EPYC).", "Together these used 8.3 vCPU-minutes."]}}